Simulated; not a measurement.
{"formula": "Sb2Te3", "space_group": "C2/m", "property": "point defect", "of": {"defect": "Sb on Te's site", "site": ["Te", "4i", 0.427, 0, 0.1381]}, "method": {"name": "HSE06 supercell at one k-point, with the atoms held where r²SCAN+rVV10 left them after a search in PBEsol, and corrected for its size", "program": "VASP 6.6.1, with our DFT code for the band gap and the permittivities, our DFT code for the step to the valence-band top, and pydefect 0.10.1 for the correction", "known_error": "This sort of defect wasn't checked systematically, but donors' levels deeper than 0.1 eV were 0.3 eV from measured ones on average, and anion vacancies' 0.5 eV. Any check of this hybrid's levels against measurement, here or in the notes, used r²SCAN's step from the supercell's highest filled level to the valence-band top. None was repeated with the hybrid's own step, which is used here. That step is calculated in our DFT code, and is taken to be the same in VASP."}, "notes": ["Only the nearest neighbours are listed, so longer bonds may be left out.", "The remaining notes are on the crystal's structure and ground state.", "Without spin–orbit coupling, a narrow gap in r²SCAN+rVV10 of a compound of Sb, Te, Hg or Tl can be too wide as well as too narrow.", "With spin–orbit coupling a gap in r²SCAN+rVV10 is usually too narrow, so it needn't be nearer the real one than the gap without."], "caution": "Some of these results are doubtful; see the notes after them.", "values": {"host_band_gap_eV": 0.52, "stable_charges": [1, -1], "further_charges_may_be_stable": true, "transition_levels": [{"charges": "+1/-1", "above_valence_band_eV": 0.4, "below_conduction_band_eV": 0.12}]}, "structure": {"cell": {"a": 15.457, "b": 4.247, "c": 10.175, "beta": 95.4}, "sites": [["Sb", "4i", 0.0185, 0, 0.2855], ["Sb", "4i", 0.2352, 0, 0.6837], ["Te", "4i", 0.1698, 0, 0.1454], ["Te", "4i", 0.3638, 0, 0.5035], ["Te", "4i", 0.427, 0, 0.1381]], "relaxed_in": "r²SCAN+rVV10", "starting_structure": "a calculated one from the Materials Project"}, "ground_state": {"method": "r²SCAN+rVV10", "program": "our DFT code", "energy_above_hull_meV_per_atom": null, "magnetic_order": "none"}, "notes_on_the_results": {"notes": ["Charges from +1 to −1 were calculated, in a supercell of 50 atoms whose images lie 10.2 Å apart. There, at one mean-value k-point, away from Γ, VASP relaxed nine defect structures with PBEsol, and then, with r²SCAN+rVV10, the best at each charge that the defect held. A relaxation stops, often at its first step in the second functional, once it is predicted to gain under 4 meV more in the first or 8 meV in the second, and that gain is counted. One that runs out of steps may have up to 50 meV left. The size correction (after Kumagai and Oba) uses a static permittivity of 17 to 183 by axis, from our DFT code's perturbation theory with r²SCAN. That functional gives this crystal a direct gap of only 0.43 eV, so the permittivity is a rough one, from a coarse k-mesh that avoids the points of high symmetry. Of three sites it is on the one that is lowest at a charge of −1, by 0.10 and 0.27 eV in PBEsol. Its other charges were started only there, and on another site its levels may differ.", "VASP then ran HSE06 on three of the defect's structures and on the perfect cell, with the atoms held. Those are the states that were stable in r²SCAN or might become so, and the hybrid hasn't tested any other charge. The valence-band top is the perfect cell's highest level, moved by HSE06's own step from its k-point to the true top, and the gap of 0.5 eV is HSE06's by our DFT code. These values leave out spin–orbit coupling, which narrows the ground state's gap by 0.11 eV. The step from the perfect cell's highest filled level to the valence-band top is 0.30 eV, by two HSE06 runs in our DFT code on r²SCAN+rVV10's structures: the perfect supercell at its one k-point, and the crystal's own cell on a k-mesh. Having only one k-point shifts that level, usually downwards through the exact exchange, and counting the step from it cancels that error.", "As the Fermi level rises through the gap, the defect's charge goes from +1 to −1. (+1/−1) lies 0.40 eV above the valence-band top and 0.12 eV below the conduction-band bottom. It takes more than one electron at once, but there the charge 0 lies 0.07 eV higher, so near that a negative U isn't shown.", "At a charge of −1, it has 3 Te at 2.88 to 3.36 Å and 2 Sb at 2.99 Å, where Te had 2 Sb at 2.89 Å, and lies 0.7 Å off the site. At a charge of +1, it has 1 Te at 2.82 Å and 2 Sb at 2.96 Å, where Te had 2 Sb at 2.89 Å, and lies 0.5 Å off the site."]}, "run_times": {"this_property": ["Our DFT code, r²SCAN single point, 2 runs (10 atoms): 9 s (36 k-points) and 16 s (120 k-points) on 4 vCPUs (AMD EPYC).", "Our DFT code, r²SCAN single point with band energies, 4 runs (10 atoms, 81 k-points): from 7 s (bands at 68 k-points) to 13 s (bands at 132 k-points) on 16 vCPUs (AMD EPYC), summing to 39 s.", "Our DFT code, r²SCAN single point with band energies, 3 runs (10 atoms): from 7 s (60 k-points, bands at 4 k-points) to 18 s (81 k-points, bands at 30 k-points) on 4 vCPUs (AMD EPYC), summing to 38 s.", "Our DFT code, HSE06 single point with band energies (10 atoms, 60 k-points, bands at 11 k-points): 5.7 min on 16 vCPUs (AMD EPYC).", "Our DFT code, r²SCAN DFPT permittivity and Born charges with their ground state (10 atoms, 30 k-points): 2.9 min on 16 vCPUs (AMD EPYC).", "Our DFT code, r²SCAN DFPT Γ-point phonons with their ground state (10 atoms, 30 k-points): 6.9 min on 16 vCPUs (AMD EPYC).", "pydefect, finite-size charge corrections, 10 runs: 2 to 4 s each on 4 vCPUs, summing to 28 s.", "Our DFT code, HSE06 single point of the perfect supercell for the step to the valence-band top (50 atoms, 1 k-point): 73 s on 16 vCPUs (Intel Xeon).", "Our DFT code, HSE06 single point with band edges for the step to the valence-band top (10 atoms, 72 k-points): 1.8 min on 16 vCPUs (Intel Xeon).", "Its runs, timed or not, include those on the perfect crystal, and the semilocal search for the defect's structures."]}}